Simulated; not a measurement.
{"formula": "Y6GaSe4", "space_group": "Cmcm", "property": "orbital make-up of the electronic states", "method": {"name": "r²SCAN+rVV10, with Löwdin's projections of the states", "program": "our DFT code", "known_error": "In our tests on 61 crystals, our DFT code and VASP agreed within 0.05 eV on a centre and 1 point on a share nine times in ten, but another choice of orbitals often changes a share by 10 to 60% of itself, and typically moves a centre by 0.1 eV, or by 0.3 for an early metal's d and 0.7 for a metal's p."}, "notes": ["Our DFT code projects the states on free atoms' orbitals, made orthogonal by Löwdin's method, and our own script averages over energy, so counts and shares are approximate.", "A shell's centre is the mean energy of the middle 80% of its filled states, over all its element's atoms, and its marks are the means around their 10% and 90% points. Its count includes its share of the bonds, so a formally empty shell has one too.", "Energies are from the Fermi level, and states are counted down to −17 eV. A shell may have gaps between its marks, so its centre is a mean and needn't be a level. Weight in a distant band can pull a mark far out, and the centre too.", "Densities of states are of both spins, and are converged to about 5%, except beside narrow peaks and in dips. Those at the Fermi level are averaged over about 0.1 eV, so beside a steep edge they take in its tail.", "The rest of the states lies in shells that aren't named, such as most elements' outer s, or in no orbital, as between the atoms. Most metals' empty p shells aren't projected on, so their neighbours' counts and shares take in part of that weight.", "The d shell of Y is wide enough to take in part of the neighbours' states, so its weight in the filled states and at the Fermi level can be too high.", "These states are calculated without spin–orbit coupling, which would split Se 4p."], "caution": "The crystal's structure or ground state is in some doubt; see the notes after the results.", "structure": {"cell": {"a": 3.996, "b": 13.305, "c": 20.57}, "sites": [["Y", "4a", 0, 0, 0], ["Y", "4c", 0, 0.1646, 0.25], ["Y", "8f", 0, 0.2678, 0.5972], ["Y", "8f", 0, 0.4441, 0.1671], ["Ga", "4c", 0, 0.8269, 0.25], ["Se", "8f", 0, 0.0846, 0.1241], ["Se", "8f", 0, 0.3578, 0.037]], "relaxed_in": "r²SCAN+rVV10", "starting_structure": "a calculated one from the Alexandria database"}, "values": {"filled_shells": {"Y 4d": {"electrons_per_atom": 2.1, "centre_eV": -2.84, "lower_mark_eV": null, "upper_mark_eV": -0.3}, "Ga 4s": {"electrons_per_atom": 1.2, "centre_eV": -6.2, "lower_mark_eV": -6.9, "upper_mark_eV": -4.9}, "Ga 4p": {"electrons_per_atom": 2.6, "centre_eV": -1.63, "lower_mark_eV": -2.8, "upper_mark_eV": -0.8}, "Se 4p": {"electrons_per_atom": 4.6, "centre_eV": -4.99, "lower_mark_eV": -6.1, "upper_mark_eV": -4.0}}, "states_at_the_fermi_level_per_eV_per_atom": 0.52, "mean_states_per_eV_per_atom_in_ranges_from_the_fermi_level": {"−1.5 to 0 eV": 0.44, "−0.3 to 0 eV": 0.56, "0 to 0.3 eV": 0.65, "0 to 1.5 eV": 0.58}, "shares_at_the_fermi_level_percent": {"Y 4d": 82, "Se 4p": 5, "Ga 4p": 4, "the rest": 9}, "states_at_the_fermi_level_per_eV_per_atom_of_its_element": {"Y 4d": 0.78, "Ga 4s": 0.017, "Ga 4p": 0.25, "Se 4p": 0.065}}, "ground_state": {"method": "r²SCAN+rVV10", "program": "our DFT code", "energy_above_hull_meV_per_atom": 42, "magnetic_order": "ferromagnetic", "kind_of_order_is_decided_in_this_method": false}, "notes_on_the_results": {"notes": ["Part of Y 4d lies far down, among the s bands, which pull its lower mark down to −8.8 eV, so that isn't given as a value.", "Within 1.5 eV of the Fermi level the density of states, per eV and atom and averaged over about 0.1 eV, is highest (0.79) at the upper end of that range. Within 1.5 eV of the Fermi level it is lowest (0.28) at −1.05 eV.", "The remaining notes are on the crystal's structure and ground state.", "The magnetic order is undecided, since the lowest states are too close to rank with confidence. DFT often gives a metal weak moments that the real one lacks, so this one's may not be real."]}, "run_times": {"this_property": ["Our DFT code, r²SCAN+rVV10 single point with density of states, 2 runs (22 atoms, 1,156-point k-mesh for the density of states, spin-polarised): 9.8 min (243 k-points) and 14 min (588 k-points) on 16 vCPUs (Intel Xeon)."]}}